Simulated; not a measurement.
{"formula": "ZrSe", "space_group": "Pnma", "property": "plasma frequency and Fermi velocity", "method": {"name": "r²SCAN", "program": "The DFT code and BoltzTraP2 26.3.1", "known_error": "In our tests on 28 metals, its plasma frequencies missed the measured ones by 13% in the median and were mostly too high, most of all in the magnets Fe and FeSn, at 1.7 and 2.6 times the measured."}, "notes": ["BoltzTraP2 interpolated the bands from 224 irreducible k-points. The sums over the Fermi surface are at 300 K, without spin–orbit coupling. The plasma frequency is Drude's, unscreened. All electrons are taken to have one mean free path λ, which isn't calculated. Correlations that make electrons heavier are left out."], "structure": {"cell": {"a": 7.129, "b": 3.555, "c": 6.483}, "sites": [["Zr", "4c", 0.0063, 0.25, 0.2005], ["Se", "4c", 0.2187, 0.25, 0.5763]], "relaxed_in": "r²SCAN", "starting_structure": "a guess, made by putting other elements into a known structure and scaling its cell"}, "values": {"plasma_frequency_eV": 2.17, "rms_fermi_velocity_1e5_m_per_s": 3.35, "resistivity_times_mean_free_path_1e-16_ohm_m2": 39.7, "lowest_plasma_frequency_eV": 1.62, "highest_plasma_frequency_eV": 2.42, "resistivity_times_mean_free_path_along_best_axis_1e-16_ohm_m2": 31.5, "resistivity_times_mean_free_path_along_worst_axis_1e-16_ohm_m2": 64.9}, "ground_state": {"method": "r²SCAN", "program": "dft", "energy_above_hull_meV_per_atom": 82, "magnetic_order": "none"}, "notes_on_the_results": {"notes": ["The plasma frequency is 2.42 eV along a, 2.37 along b and 1.62 along c, with a root mean square of 2.17. On their own k-mesh, these sums have 0.33 states per eV and atom at the Fermi level.", "The resistivity times λ is 31.5 × 10⁻¹⁶ Ω m² along b, 35.3 along a and 64.9 along c, with a harmonic mean of 39.7.", "The remaining notes are on the crystal's structure and ground state.", "The crystal lies 82 meV per atom above another structure of this formula, one from the Materials Project in space group P-6m2."]}, "run_times": {"this_property": ["r²SCAN single point with band energies (8 atoms, 270 k-points, bands at 90 k-points): 23 s on 4 vCPUs (AMD EPYC).", "r²SCAN single point with band energies, 2 runs (8 atoms, 270 k-points): 9 s (bands at 224 k-points) and 11 s (bands at 320 k-points) on 16 vCPUs (AMD EPYC).", "BoltzTraP2, band interpolation and Boltzmann transport, 2 runs (8 atoms, 4 bands): 3 s (224 irreducible k-points) and 4 s (90 irreducible k-points) on 4 vCPUs (Intel Xeon).", "Together these used 7.3 vCPU-minutes."]}}